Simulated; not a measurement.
{"formula": "Pm2TbHoN4", "space_group": "P2/m", "property": "effective masses", "method": {"name": "r²SCAN without spin–orbit coupling or phonons, as the bare bands' conductivity masses, averaged over each edge's carriers at 300 K", "program": "Our DFT code and BoltzTraP2 26.3.1"}, "notes": ["A carrier's mass is the harmonic mean over directions.", "The distance to the next band is the least at one k-point, among the states within 0.1 eV of the edge.", "Real 4f levels, which are left out, can lie within the gap, and then take the place of a band edge.", "Coordinates of k are in the reciprocal axes of the conventional cell.", "The remaining notes are on the crystal's structure and ground state.", "Pm, Tb and Ho are calculated as trivalent, with their 4f electrons held in the core, so those moments and levels are left out. Their PAW files are pslibrary's, regenerated with an added f projector that was set by agreement with VASP."], "caution": "Some of these results are doubtful; see the notes after them.", "values": {"electron_mass_mₑ": 0.16, "electron_masses_by_direction_mₑ": {"along b": 0.15, "at 10° from [10−1]": 0.16, "at 10° from [101]": 0.17}, "electron_density_of_states_mass_mₑ": 0.42, "effective_density_of_conduction_states_at_300_K_per_cm3": 6.9e+18, "conduction_bottom_at": "zone-boundary point k = (0.5, 0.5, −0.5)", "distance_to_the_next_conduction_band_eV": 0.01, "hole_mass_mₑ": 0.48, "hole_masses_by_direction_mₑ": {"along b": 0.46, "at 3° from a": 0.48, "at 3° from the normal to the ab plane": 0.5}, "hole_density_of_states_mass_mₑ": 1.0, "effective_density_of_valence_states_at_300_K_per_cm3": 2.5e+19, "valence_top_at": "Γ", "distance_to_the_next_valence_band_eV": 0.0}, "structure": {"cell": {"a": 6.118, "b": 3.532, "c": 6.124, "beta": 109.45}, "sites": [["Pm", "1a", 0, 0, 0], ["Pm", "1e", 0.5, 0.5, 0], ["Tb", "1f", 0, 0.5, 0.5], ["Ho", "1g", 0.5, 0, 0.5], ["N", "2m", 0.2485, 0, 0.7413], ["N", "2n", 0.2546, 0.5, 0.2596]], "relaxed_in": "r²SCAN", "starting_structure": "a calculated one from the Alexandria database"}, "ground_state": {"method": "r²SCAN", "program": "our DFT code", "energy_above_hull_meV_per_atom": 18, "magnetic_order_without_4f_moments": "none"}, "notes_on_the_results": {"notes": ["The conduction band comes within 0.02 eV of its bottom at Γ too.", "The gap of these bands, 0.21 eV, is well under HSE06's, 0.68, so a light band's mass is probably too light.", "The remaining notes are on the crystal's structure and ground state.", "In r²SCAN, a gap as narrow as this crystal's is often half the real one, or less."], "on_the_method": {"known_error": "These bands' gap is far from HSE06's, which our tests don't cover, and a light band's mass can then be off by a factor of two or more."}}, "run_times": {"this_property": ["Our DFT code, r²SCAN single point with band energies (8 atoms, 200 k-points, bands at 126 k-points): 19 s on 4 vCPUs (Intel Xeon).", "Our DFT code, r²SCAN single point with band energies, 4 runs (8 atoms, 200 k-points): from 6 s (bands at 284 k-points) to 11 s (bands at 320 k-points) on 16 vCPUs (Intel Xeon), summing to 33 s.", "BoltzTraP2, band interpolation and Boltzmann transport (8 atoms, 7 bands, 638 irreducible k-points): 13 s on 4 vCPUs (AMD EPYC).", "Together these used 11 vCPU-minutes."]}}